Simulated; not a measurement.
{"formula": "Zr3Nb", "space_group": "Cmcm", "property": "Bader charges", "method": {"name": "r²SCAN, with Bader's analysis of the density", "program": "our DFT code", "known_error": "In our tests on over 100 crystals, our DFT code's and VASP's mean charges of an element differed by 0.01 e in the median, and by about 0.3 e at most, in perchlorates, where our DFT code's match a calculation with all the electrons."}, "notes": ["A Bader charge is not an oxidation state: in a salt it's usually smaller, and in an alloy it also counts how the atoms share the space.", "Our own script averages the atoms' charges, and gives any maximum of the density on a bond between two like atoms of a non-metal or metalloid to those atoms.", "Electrons between the atoms, as in an electride, count as an atom's unless the density has a maximum there."], "values": {"mean_charges_e": {"Zr": 0.49, "Nb": -1.48}, "mean_basin_volumes_Å3": {"Zr": 19.8, "Nb": 28.5}}, "structure": {"cell": {"a": 7.955, "b": 9.373, "c": 4.718}, "sites": [["Zr", "4c", 0, 0.1151, 0.25], ["Zr", "8g", 0.2155, 0.3845, 0.25], ["Nb", "4c", 0, 0.6702, 0.25]], "relaxed_in": "r²SCAN", "starting_structure": "a calculated one from the Alexandria database"}, "ground_state": {"method": "r²SCAN", "program": "our DFT code", "energy_above_hull_meV_per_atom": 85, "magnetic_order": "none"}, "run_times": {"this_property": ["Our DFT code, r²SCAN single point with Bader charges (8 atoms, 512 k-points): 51 s on 4 vCPUs (AMD EPYC)."]}}